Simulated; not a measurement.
{"formula": "Cd2TiO4", "space_group": "Fd-3m", "property": "spin–orbit splittings at the band edges", "method": {"name": "r²SCAN with spin–orbit coupling", "program": "dft", "known_error": "In our tests on 11 semiconductors with no atom heavier than tellurium, r²SCAN's split-off energies were typically 5% under the measured ones (in Carrier and Wei, arXiv:cond-mat/0403409), while its gaps are usually too narrow, and its spin splittings have had only one test against measurement (Sakano et al., arXiv:1205.3005)."}, "notes": ["The bands, and so the gap, were made self-consistent with spin–orbit coupling, with no atom moved.", "The crystal has an inversion, which with time reversal keeps every level twofold, so no band's spins are split.", "The remaining notes are on the crystal's structure and ground state.", "The gap in r²SCAN is typically 20 to 30% too narrow, by our tests."], "structure": {"origin_choice": 2, "cell": {"a": 8.991}, "sites": [["Cd", "16c", 0, 0, 0], ["Ti", "8b", 0.375, 0.375, 0.375], ["O", "32e", 0.2567, 0.2567, 0.2567]], "relaxed_in": "r²SCAN", "starting_structure": "a calculated one, made by putting other elements into a structure from the Materials Project or the Crystallography Open Database and relaxing it with the learned potential PET-OMat"}, "values": {"r²SCAN_gap_without_the_coupling_eV": 2.94, "r²SCAN_gap_with_the_coupling_eV": 2.93, "valence_top_at": "Γ", "conduction_bottom_at": "Γ", "valence_split_off_energy_eV": 0.014, "valence_spin_splitting_meV": 0, "valence_spin_splitting_coefficient_α_eV_Å": 0, "conduction_spin_splitting_meV": 0, "conduction_spin_splitting_coefficient_α_eV_Å": 0}, "ground_state": {"method": "r²SCAN", "program": "dft", "energy_above_hull_meV_per_atom": 49, "magnetic_order": "none"}, "notes_on_the_results": {"notes": ["Without the coupling, the valence edge at Γ is a threefold level. With it, the edge there is twofold, counting spins, and a fourfold level lies 14 meV lower, which is the split-off energy. The coupling has the reverse of its sign in p orbitals, so papers often give this energy a minus sign.", "Without the coupling, the conduction edge isn't a threefold level that lies clear of the other bands, so it gets no split-off energy."]}, "run_times": {"this_property": ["r²SCAN+SOC single point with band energies (14 atoms, 4×4×4 k-mesh, with a search for the band edges over many further k-points): 3 s on 16 vCPUs (AMD EPYC)."]}}